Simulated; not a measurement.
{"formula": "ZnIn2SnAs4", "space_group": "I-42m", "property": "surface energy and band edges", "of": {"face": "(1 0 1)", "terminations": ["Zn, with As at 0.64 Å beneath it as cut", "As, with In at 0.70 Å beneath it as cut"]}, "method": {"name": "r²SCAN+rVV10 on a slab", "program": "dft"}, "notes": ["The cut breaks 5.0 In–As (2.62 Å) and 5.0 Zn–As (2.47 Å) bonds per nm², for the two new faces together.", "The slab's two sides differ, so its energy and stress are their means, and any pair of numbers is in the order of the terminations.", "The slab is bare and stoichiometric. A learned potential (PET-OMat) chose its cut.", "The values leave out spin–orbit coupling.", "The remaining notes are on the crystal's structure and ground state.", "The ground state's two gaps alone don't show whether spin–orbit coupling has inverted the bands.", "With spin–orbit coupling a gap in r²SCAN+rVV10 is usually too narrow, unless the bands are inverted, so it needn't be nearer the real one than the gap without."], "caution": "Some of these results are doubtful; see the notes after them.", "structure": {"cell": {"a": 5.955, "c": 11.964}, "sites": [["Zn", "2a", 0, 0, 0], ["In", "4d", 0, 0.5, 0.25], ["Sn", "2b", 0, 0, 0.5], ["As", "8i", 0.2389, 0.2389, 0.1193]], "relaxed_in": "r²SCAN+rVV10", "starting_structure": "a calculated one from the Materials Project", "slab": {"atoms": 32, "thickness_A": 21.3, "surface_cell": {"a": 5.96, "b": 7.32, "gamma": 114.0}}}, "values": {"mean_surface_energy_J_per_m2": null, "ionisation_energy_eV": null, "electron_affinity_eV": null}, "ground_state": {"method": "r²SCAN+rVV10", "program": "dft", "energy_above_hull_meV_per_atom": 6, "magnetic_order": "none"}, "notes_on_the_results": {"notes": ["As cut, the slab seems to have an electric field inside, from a polar cut or from charge that passes between its sides, and it wasn't relaxed. Another termination of this face needn't have one. Such a field tilts a slab's levels, and makes its energy depend on its thickness. So its figures are unreliable, and none is given as a value.", "The remaining notes are on the crystal's structure and ground state.", "In r²SCAN+rVV10, a gap as narrow as this crystal's is often half the real one, or less."], "on_the_method": {"known_error": "None applies, since it gives no value."}}, "run_times": {"this_property": ["The learned potential PET-OMat, first guess at the structure, which DFT may not use (8 atoms): 11 s on 4 vCPUs (Intel Xeon).", "The learned potential PET-OMat, screening and relaxations of candidate slabs, 3 runs (at most 128 atoms): from 54 s (1 face) to 3.4 min (13 faces) on 16 vCPUs (Intel Xeon), summing to 5.2 min.", "r²SCAN+rVV10 single point, 24 runs: from 15 s (16 atoms, 96 k-points) to 4.8 min (64 atoms, 40 k-points, cell with vacuum) on 16 vCPUs (AMD EPYC), summing to 28 min.", "r²SCAN+rVV10 single point, 6 runs: from 13 s (8 atoms, 128 k-points) to 50 s (16 atoms, 105 k-points) on 4 vCPUs (AMD EPYC), summing to 2.8 min.", "r²SCAN+rVV10 relaxation in a fixed cell, 8 runs (cell with vacuum): from 21 s (24 atoms, 16 k-points, 4 steps) to 2.8 min (64 atoms, 8 k-points, 7 steps) on 16 vCPUs (AMD EPYC), summing to 10 min.", "r²SCAN+rVV10 single point with band energies, 4 runs (cell with vacuum): from 45 s (32 atoms, 25 k-points, bands at 28 k-points) to 3.6 min (64 atoms, 15 k-points, bands at 18 k-points) on 16 vCPUs (AMD EPYC), summing to 8.8 min.", "r²SCAN+rVV10 single point with band energies, 2 runs (8 atoms, bands at 1 k-point): 8 s (75 k-points) and 10 s (5×5×5 k-mesh) on 4 vCPUs (AMD EPYC).", "HSE06 single point (8 atoms, 75 k-points): 17 s on 16 vCPUs (AMD EPYC).", "HSE06 single point with band energies (8 atoms, 75 k-points, bands at 3 k-points): 46 s on 16 vCPUs (AMD EPYC).", "HSE06 single point, 2 runs (24 atoms, 9 k-points, cell with vacuum): 5.0 to 12 min each on 16 vCPUs (AMD EPYC).", "HSE06 single point, 2 runs (48 atoms, 6 k-points, cell with vacuum): 31 to 45 min each on 32 vCPUs (AMD EPYC).", "Together these used 59 vCPU-hours.", "These runs were for 6 cuts of its faces together."]}}